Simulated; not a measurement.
{"subject": "Diffusion of one Cu adatom on Cu(100) with Si in a quarter of its top layer", "series": ["Adatoms on Cu(100) with Si in a quarter of its top layer, in which the adatom changes", "Cu adatoms on Cu(100), with a solute in a quarter of its top layer, in which the solute changes"], "substrate": "The cell has Cu₇₆Si₄ and one adatom, in 10.07 × 10.07 Å at 90°, and is 22.6 Å high. It was cut from the fcc crystal (a = 3.561 Å in r²SCAN+rVV10), with close-packed rows along x, and its lowest 32 atoms are held. The added element's arrangement is a chosen model, p(2×2), and wasn't compared with others, such as mixed, clustered or misfitted ones. The clean slab was relaxed in each semilocal method, also from one random shake, which found nothing lower by over 0.02 eV. No other reconstruction was tried, whatever the real face does.", "method": {"r²SCAN+rVV10": "Plane-wave PAW in the DFT code, with a cutoff of 450 eV (the middle of a smooth one), 3 × 3 k-points centred on Γ, Gaussian smearing of 0.15 eV extrapolated to zero, and a dipole correction. Sites and saddles were run without spin, unless a test of each found a lower magnetic state. Each site and saddle is converged to 0.03 eV/Å on DFT's own forces, and each saddle's DFT curvature along its path is negative or nearly zero, unless a doubt says otherwise. Forces had an SCF tolerance of 1e-6 eV an atom, which is looser than the default. Each energy had the default, and the program's search for lower electronic states.", "PBEsol": "Converged in the same way at its own lattice constant (+0.1%), with a cutoff of 420 eV. Its points began at r²SCAN+rVV10's, and it had no search of its own for other sites or paths.", "RPBE": "Converged in the same way at its own lattice constant (+3.2%), with a cutoff of 420 eV. Its points began at r²SCAN+rVV10's, and it had no search of its own for other sites or paths.", "search": "The learned potential PET-MAD-S v1.6.0 and then PET-OMAD-S v1.0.0, corrected to this case's 18 r²SCAN+rVV10 points, proposed the structures. From 9 unlike places it found 1 site and traced 2 paths between sites, and 5 exchanges with one surface atom, of which DFT followed the lowest if it came within about 0.6 eV of the hops. Every energy here is DFT's, but which sites a saddle joins, and the stability of each point in other directions, rest on that corrected potential.", "left_out": "The energies have no zero-point or thermal part, and no spin–orbit coupling. The cell is neutral, and the surface has no defects but those named."}, "known_errors": ["No measurement on a strained, capped, alloyed or partly covered metal was compared. Against 87 measured barriers on flat faces, mostly of metals, r²SCAN+rVV10's median error is 26% (0.08 eV), more often too high than too low, which misses our mark of 20%. Between cases that share an adatom or a substrate and differ by over 0.1 eV, it has the right order in 169 of 186 pairs, with a mean error of 47% of the mean difference. The measurements have errors too, and those of different laboratories sometimes differ severalfold. On the 67 that all three have, the median errors are 25% in r²SCAN+rVV10, 26% in PBEsol and 19% in RPBE.", "Against 26 measured adsorption energies of metal atoms, nearly all on metals, r²SCAN+rVV10's median error is 26% (0.53 eV; always guessing the measured median gives 15%), and it binds too strongly in 21. That misses our mark of 10%.", "A harder search from other starts, begun on another potential, was made for 24 random cases of this sort. It changed none of 31 barriers by over 0.03 eV, and 2 more had a value in only one of the searches. Rearranged structures are only met by chance, and it met one over 0.1 eV below the usual search's lowest in 1 of those cases. In one its lowest site was 1.6 eV (20%) higher.", "In 15 random cases on flat metals, two more layers with a finer k-mesh and more vacuum changed barriers by a mean of 0.01 eV (2% of their mean size) and at most 0.03 eV, and adsorption energies by a mean of 0.04 eV (1% or less of their mean size) and at most 0.14 eV. In 1 case the larger cell gave no barrier. In one more the two cells' lowest sites were unlike structures, 2.8 eV apart.", "In 11 random cases on flat metals, a wider cell changed barriers by a mean of 0.01 eV (3% of their mean size) and at most 0.07 eV, and adsorption energies by a mean of 0.04 eV (1% of their mean size) and at most 0.11 eV. In one more the two cells' lowest sites were unlike structures, 1.1 eV apart."], "meanings": "An adsorption energy is from the clean slab and the free atom, and is negative where the atom binds. A barrier for hopping is the highest saddle on the lowest route that was found from the adatom's lowest site to a copy of it, less that site's energy. A structure counts as rearranged, and not as a site, if an atom of the slab has left its place, or if the adatom lies over 2 Å below where it would touch the slab from above (by covalent radii). In an exchange the adatom takes a surface atom's place, and that atom becomes the adatom. Its barrier also counts from the lowest site.", "energies_eV": {"barrier for hopping, in the easiest direction": {"r²SCAN+rVV10": 0.844, "PBEsol": 0.843, "RPBE": 0.746}, "barrier for exchange with a surface atom": {"r²SCAN+rVV10": 0.306, "PBEsol": 0.315, "RPBE": 0.137}, "adsorption energy": {"r²SCAN+rVV10": -3.381, "PBEsol": -3.375, "RPBE": -2.549}}, "agreement_between_methods": ["The barrier for hopping spans 0.098 eV among these 3 methods, or 12% of their mean size.", "The adsorption energy spans 0.832 eV among these 3 methods, or 27% of their mean size.", "Of the easiest hop and exchange, exchange is lower in r²SCAN+rVV10, PBEsol and RPBE.", "They agree on the sign of each energy that more than one of them gives."], "rates_per_second": {"about": "At 25, 100, 250 and 400 °C, for crossing one copy of that saddle from the site that its barrier counts from, by transition-state theory with no tunnelling or recrossing. Every method takes r²SCAN+rVV10's prefactors, which treat the adatom alone, on a held slab, as a quantum harmonic oscillator. The prefactors haven't been checked against measurements, and an error of 0.1 eV in a barrier changes a rate 49-fold at 25 °C and 5.6-fold at 400 °C.", "hopping, in the easiest direction": {"prefactor": "4.6e12, 4.5e12, 4.5e12, 4.5e12 (from vibrations of 4.1, 4.1 and 5.2 THz at the site, and 3.4 and 5.6 THz across the saddle)", "r²SCAN+rVV10": "2.5e-2, 1.8e1, 3.3e4, 2.2e6", "PBEsol": "2.6e-2, 1.9e1, 3.4e4, 2.2e6", "RPBE": "1.1e0, 3.8e2, 2.9e5, 1.2e7", "fastest_over_slowest": "45, 21, 8.8, 5.4"}, "exchange with a surface atom": {"prefactor": "4.6e12, 4.5e12, 4.5e12, 4.5e12 (assumed to be that for hopping in the easiest direction, so these rates may be tenfold off or more)", "note": "The barrier is under 3 kT from 400 °C in RPBE. The motion is then no longer by separate hops, and the rate is only a scale.", "r²SCAN+rVV10": "3.1e7, 3.3e8, 5.1e9, 2.3e10", "PBEsol": "2.2e7, 2.5e8, 4.2e9, 2.0e10", "RPBE": "2.2e10, 6.4e10, 2.2e11, 4.2e11", "fastest_over_slowest": "1.0e3, 2.5e2, 52, 22"}}, "routes_in_r²SCAN+rVV10": {"barrier for hopping, in the easiest direction": "Routes of this height span the whole plane. On the corrected potential one of them has 2 moves, of 2.3 and 2.8 Å, and advances by (0.0, 5.0) Å.", "barrier for exchange with a surface atom": "On the corrected potential the Si atom that is pushed out ends 3.3 Å from where the adatom was."}, "sites_and_saddles_in_r²SCAN+rVV10": {"lowest site": {"place": "a fourfold hollow", "nearest_neighbours_A": "1 Si at 2.26, 2 Cu at 2.39, 1 Cu at 2.43", "height_over_the_clean_slab's_outermost_atom_A": 1.45, "most_displaced_atom_of_the_slab": "Cu, by 0.14 Å", "adatom's_Bader_charge_e": -0.11, "adatom's_Hirshfeld_moment_muB": 0.0, "change_in_the_work_function_eV": -0.2, "atoms_around_the_adatom_A": "Cu 0.00 0.00 0.00; Si 1.22 1.21 -1.47; Cu -1.50 1.18 -1.44; Cu 1.18 -1.50 -1.43; Cu -1.37 -1.37 -1.47; Cu -0.10 -0.10 -3.23; Cu -0.11 2.38 -3.21; Cu 2.38 -0.11 -3.21; Cu 1.15 3.69 -1.45; Cu 3.69 1.15 -1.45; Cu -2.63 -0.11 -3.26; Cu -0.11 -2.64 -3.26"}, "saddle of the hop": {"energy_over_the_lowest_site_eV": 0.844, "place": "a bridge", "nearest_neighbours_A": "1 Cu at 2.28, 1 Cu at 2.31", "height_over_the_clean_slab's_outermost_atom_A": 1.83, "most_displaced_atom_of_the_slab": "Cu, by 0.08 Å", "adatom's_Bader_charge_e": 0.04, "adatom's_Hirshfeld_moment_muB": 0.0, "change_in_the_work_function_eV": -0.3, "adatom's_rough_share_of_the_motion_along_the_path": 0.94, "atoms_around_the_adatom_A": "Cu 0.00 0.00 0.00; Cu 0.00 -1.19 -1.95; Cu 0.00 1.40 -1.83; Cu -2.48 -1.12 -1.78; Cu 2.48 -1.12 -1.78; Si -2.51 1.40 -1.87; Si 2.51 1.40 -1.87; Cu -1.27 0.13 -3.65; Cu 1.27 0.13 -3.65; Cu 0.00 -3.67 -1.83"}, "saddle of the exchange": {"energy_over_the_lowest_site_eV": 0.306, "nearest_neighbours_A": "1 Si at 2.19, 2 Cu at 2.30, 1 Cu at 2.52, 1 Cu at 2.55", "height_over_the_clean_slab's_outermost_atom_A": 0.7, "most_displaced_atom_of_the_slab": "Si, by 1.35 Å, with its neighbours 1 Cu at 2.19, 2 Cu at 2.24, 1 Cu at 2.39, 1 Cu at 2.49 Å", "adatom's_Bader_charge_e": -0.18, "adatom's_Hirshfeld_moment_muB": 0.0, "change_in_the_work_function_eV": 0.09, "adatom's_rough_share_of_the_motion_along_the_path": 0.49, "atoms_around_the_adatom_A": "Cu 0.00 0.00 0.00; Si 1.54 1.54 -0.05; Cu 0.79 -2.04 -0.71; Cu -2.04 0.79 -0.71; Cu -0.51 -0.50 -2.42; Cu -1.74 -1.73 -0.71; Cu 1.97 -0.51 -2.38; Cu -0.51 1.97 -2.38; Cu 0.59 3.49 -0.64; Cu 3.48 0.60 -0.64; Cu 1.96 1.96 -2.47; Cu 3.27 -1.86 -0.76; Cu -1.86 3.27 -0.76; Cu -0.54 -3.04 -2.53; Cu -3.04 -0.54 -2.53"}, "end of the exchange": {"nearest_neighbours_A": "1 Si at 2.25, 1 Cu at 2.45, 4 Cu at 2.50, 1 Cu at 2.59, 2 Cu at 2.75", "height_over_the_clean_slab's_outermost_atom_A": 0.01, "most_displaced_atom_of_the_slab": "Si, by 2.18 Å, with its neighbours 1 Cu at 2.25, 2 Cu at 2.29, 1 Cu at 2.30 Å", "place": "in the place of the atom that it pushed out", "adatom's_Bader_charge_e": -0.13, "adatom's_Hirshfeld_moment_muB": 0.0, "change_in_the_work_function_eV": 0.14, "atoms_around_the_adatom_A": "Cu 0.00 0.00 0.00; Si 1.31 1.31 1.29; Cu -1.16 -1.16 -1.81; Cu -2.50 0.09 -0.05; Cu 0.09 -2.50 -0.05; Cu -1.14 1.35 -1.77; Cu 1.35 -1.14 -1.77; Cu 1.35 1.35 -1.75; Cu 2.75 0.04 0.05; Cu 0.04 2.75 0.05; Cu -2.40 -2.40 -0.07; Cu -2.42 2.60 -0.07; Cu 2.60 -2.42 -0.07; Cu 0.10 0.10 -3.59; Cu 2.65 2.65 -0.01"}}, "clean_surface": {"work_function_eV": {"r²SCAN+rVV10": 4.64, "PBEsol": 4.64, "RPBE": 4.36}, "top_layer's_d_band_centre_from_the_Fermi_level_eV": {"r²SCAN+rVV10": {"Cu": -2.78}}}, "free_atom": {"moment_muB": {"r²SCAN+rVV10": 1.0, "PBEsol": 1.0, "RPBE": 1.0}}, "run_times": ["r²SCAN+rVV10 relaxation of a bulk metal in the DFT code (1 atoms): 8 s on 8 vCPUs (AMD EPYC).", "r²SCAN+rVV10 relaxation of a clean slab (80 atoms): 371 s on 16 vCPUs (AMD EPYC).", "search for sites and paths on the learned potential PET-MAD-S v1.6.0 (81 atoms): 259 s on 8 vCPUs (Intel Xeon).", "r²SCAN+rVV10 single points that steer the search in the DFT code, 4 runs (81 atoms): 28 to 111 s each on 16 vCPUs (AMD EPYC).", "search for sites and paths on the learned potential PET-OMAD-S v1.0.0, corrected to the DFT points so far, 3 runs (81 atoms): 109 to 187 s each on 8 vCPUs (AMD EPYC).", "r²SCAN+rVV10 points that settle a minimum, and its search for lower states, in the DFT code, 2 runs (81 atoms): 358 to 480 s each on 16 vCPUs (AMD EPYC).", "r²SCAN+rVV10 points that settle a saddle, and its search for lower states, in the DFT code, 2 runs (81 atoms): 382 to 494 s each on 16 vCPUs (AMD EPYC).", "r²SCAN+rVV10 single point of a clean slab, with the search for lower states, in the DFT code (80 atoms): 355 s on 16 vCPUs (AMD EPYC).", "r²SCAN+rVV10 states of a free atom in the DFT code (1 atoms): 31 s on 8 vCPUs (AMD EPYC).", "r²SCAN+rVV10 single points for the adatom's vibrations in the DFT code, 2 runs (81 atoms): 157 to 184 s each on 16 vCPUs (AMD EPYC).", "PBEsol relaxation of a bulk metal in the DFT code (1 atoms): 7 s on 8 vCPUs (AMD EPYC).", "PBEsol relaxation of a clean slab, 2 runs (80 atoms): 21 to 216 s each on 16 vCPUs (AMD EPYC).", "PBEsol single point of a clean slab, with the search for lower states, in the DFT code (80 atoms): 249 s on 16 vCPUs (AMD EPYC).", "PBEsol states of a free atom in the DFT code (1 atoms): 11 s on 8 vCPUs (AMD EPYC).", "PBEsol points that settle a minimum, and its search for lower states, in the DFT code (81 atoms): 301 s on 16 vCPUs (AMD EPYC).", "PBEsol points that settle a saddle, and its search for lower states, in the DFT code, 2 runs (81 atoms): 198 to 211 s each on 16 vCPUs (AMD EPYC).", "RPBE relaxation of a bulk metal in the DFT code (1 atoms): 6 s on 8 vCPUs (AMD EPYC).", "RPBE relaxation of a clean slab, 2 runs (80 atoms): 19 to 219 s each on 16 vCPUs (AMD EPYC).", "RPBE single point of a clean slab, with the search for lower states, in the DFT code (80 atoms): 231 s on 16 vCPUs (AMD EPYC).", "RPBE states of a free atom in the DFT code (1 atoms): 11 s on 8 vCPUs (AMD EPYC).", "RPBE points that settle a minimum, and its search for lower states, in the DFT code (81 atoms): 269 s on 16 vCPUs (AMD EPYC).", "RPBE points that settle a saddle, and its search for lower states, in the DFT code, 2 runs (81 atoms): 218 to 237 s each on 16 vCPUs (AMD EPYC)."]}